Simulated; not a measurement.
{"subject": "A step of wet etching: the Si–N bond of Si(NHSiH₃)₂(NH₂)–NHSiH₃, attacked in water by water, with 3 further water molecules", "context": "The cluster is a free molecule that stands for one site of silicon nitride, with no lattice to hold it. The etchant is met in rinses and every aqueous bath. Clusters and etchants are crossed systematically, so this needn't be a workable etch, and one step's rate isn't a film's etch rate.", "cluster_smiles": "N[Si:1](N[SiH3])(N[SiH3])[NH:2][SiH3]", "etchant_smiles": "[OH2:3]", "numbered_atoms": "1 is the centre, 2 leaves it, and 3 or an atom like it attacks. Protons on N, O, S and halogens are free to move, so the names are of the starting forms.", "total_charge": 0, "method": {"search": "A learned potential (OrbMol-v2), with a correction for the solvent that we fitted to DFT, searched at random for the complexes, intermediates and saddles, with protons passing directly or by way of the other molecules. It kept only paths on which the named etchant breaks the named bond, though a water may bind the centre too, and which leave the cluster's other bonds whole. So an attack by another of the molecules, on another bond or on a capping group may be faster. Most of that search ran on a quicker network that we taught to copy the potential, which then refined the lowest. All structures are closed shells, so no path by way of radicals, or of the solid's own electrons and holes, was searched.", "structures_and_vibrations": "B3LYP-D4 in PySCF, in a C-PCM continuum of water with SMD's radii (but at least 2 Å for metals), then converged the lowest candidates, followed each saddle downhill to both its ends by relaxations in short steps, and gave the vibrations, by differences of its forces. Its basis is def2-SVP on H to F, and def2-TZVP on heavier atoms without the main groups' f functions, with diffuse functions on N, chalcogens and halogens. Every structure, vibration and energy here is from DFT or beyond. ", "energies": "Final energies are single points by PySCF, in the def2-TZVPD basis with density fitting, in SMD's continuum of water at 25 °C, with SMD18's radii for Br and I and at least 2 Å for each metal. Elements past Kr have def2's scalar-relativistic core potentials, and there is no other relativity, no spin–orbit coupling and no counterpoise correction. The second continuum is C-PCM, with 1.2 times the van der Waals radii (1.32 Å for H, and at least 2.4 Å for metals) and no surface tensions. The values in a vacuum are on the same structures. There most ions with two or more negative charges don't bind their last electrons, which only the basis holds in. CCSD(T) is a composite estimate of its basis limit in a vacuum, with ωB97M-V's solvation energy added: Hartree–Fock in quadruple zeta, MP2's correlation extrapolated from triple and quadruple zeta (both by PySCF), and Psi4's DLPNO-CCSD(T) less its local MP2 in triple zeta, with its normal cut-offs, but for a tight one on pairs and looser ones on triples. The bases are jun-cc-pV(n+d)Z for H, B to F and Al to Cl, cc-pwCVnZ for the d block, and aug-cc-pwCVnZ less its highest diffuse shell for the heavier p block, with core potentials from Cu on. The d block's outer cores and the heavier p block's d shells are correlated, and other cores are frozen. On 14 small reactions of ours, the local approximation was 0.014 eV (0.6% of their mean size) from canonical CCSD(T) on average, and at most 0.04 eV (3%), and bound every complex a little too weakly.", "charges_and_bond_orders": "Charges, Wiberg's bond orders (both in intrinsic atomic orbitals) and frontier levels are ωB97M-V's in SMD. Atoms are numbered by their lines in that point's own structure, and angles are in degrees.", "free_energies": "A free energy adds to each method's energy the zero-point and thermal terms of a rigid rotor and harmonic oscillator, with Grimme's free-rotor entropy for soft modes, at 1 mol/L. Each state is the lowest arrangement that was found for it, with no symmetry number or entropy of conformers, so values are for one bond. Changes of conformer and of hydrogen bonds, the moves of protons away from an intermediate's centre or within the reactants' and products' complexes, and a metal's uptake of water are all taken to be fast.", "barriers_and_rates": "The barrier is the largest rise in free energy along the path, from the separate reactants, their complex, or any intermediate that is reached before that rise's top. B3LYP-D4, with estimated thermal terms, judges which minima off the path are so reached. But where such a minimum seemed deep enough to raise the barrier, and its way in lay within about 30 kJ/mol of that top, ωB97M-V at 25 °C settles it for all methods. Every method's barrier is along the path that is lowest by ωB97M-V, which needn't be its own lowest. Rates are Eyring's, with no tunnelling or recrossing. The continuum is that of pure water at 25 °C at every temperature, which is a rough stand-in for a hot or concentrated bath, and its own entropy is counted in the energy. Bringing molecules together costs a gas's entropy here, so a barrier from the separate reactants probably grows too fast with temperature, by roughly 15 kJ/mol in 100 K, and these rates give no reliable activation energy."}, "known_errors": "These calculations missed their check against measurements, in every method. On 31 measured rates of molecules in water, ωB97M-V's barriers are 13 kJ/mol (17%) off on average, which is over a hundredfold in rate. It orders 49 of 53 clearly different pairs of molecules' rates rightly, but its differences are about as far off as the measured ones are large. Against 19 etch rates of Si, Ge and their compounds, each taken as one site's barrier, it's 27 kJ/mol (30%) off, and orders only 16 of 21 clear pairs rightly, so it doesn't predict selectivities. Its 22 activation energies are 30 kJ/mol (51%) too low on average. No molecule tested an oxidation, fluoride's attack on Si, or any bond of Si or Ge but Si–O, and nothing tested HfO₂, ZrO₂, a low-k film or any III–V compound but AlN. For Si–N bonds, ωB97M-V's barriers are 38 kJ/mol (40%) too low on average against six etch rates of silicon nitride, and they wrongly make it faster than silica in dilute HF. In our own tests, three new searches in place of the one, with an earlier and less thorough way of following them up, moved 102 barriers by 4 kJ/mol (6%) on average, 13 of them by over 10, and by at most 26. Converging and vibrating the structures again in a triple-zeta basis on every atom moved 21 smaller cases' barriers by 1.2 kJ/mol (1.4%) on average, and by at most 4. The forces leave out the grid's response. Adding it, on a finer grid, moved 34 structures' free energies by 0.3 kJ/mol on average (0.4% of a typical barrier), and by at most 3.", "separate_reactants": {"about": "The zero of every level is the cluster alone at 1 mol/L, and the etchant together with its waters at 13.8 mol/L, which is pure water's 55.3 shared among such clusters, each in the continuum.", "cluster": {"centre": "Si2", "centre's_charge": 1.76, "centre's_neighbours": [{"atoms": "Si2–N7", "group": "NH(Si), which leaves", "length_ang": 1.724, "bond_order": 0.75, "charge": -1.2, "hydrogen_bonds_accepted": 0}, {"atoms": "Si2–N1", "group": "NH₂", "length_ang": 1.716, "bond_order": 0.82, "charge": -1.05, "hydrogen_bonds_accepted": 0, "angle_from_the_leaving_atom": 110}, {"atoms": "Si2–N3", "group": "NH(Si)", "length_ang": 1.729, "bond_order": 0.73, "charge": -1.2, "hydrogen_bonds_accepted": 0, "angle_from_the_leaving_atom": 106}, {"atoms": "Si2–N5", "group": "NH(Si)", "length_ang": 1.72, "bond_order": 0.76, "charge": -1.19, "hydrogen_bonds_accepted": 0, "angle_from_the_leaving_atom": 109}], "highest_filled_eV": -9.426, "lowest_empty_eV": 0.859}, "etchant_with_its_waters": {"molecules": "4 H₂O", "highest_filled_eV": -11.552}}, "mechanism": "associative: the centre takes a new group, and the bond breaks afterwards", "lowest_path_found": [{"point": "the reactants' complex", "molecules": "Si₄H₁₄N₄ + 4 H₂O", "free_energy_at_25_C_kJ_per_mol": {"ωB97M-V": 11.3, "PBE0-D3(BJ)": 5.3, "r²SCAN-D4": 7.6, "LC-ωPBE-D3(BJ)": 9.6, "ωB97M-V in C-PCM": 22.1}, "energy_without_thermal_terms_by_ωB97M-V_kJ_per_mol": -35.1, "centre": "Si2", "centre's_charge": 1.76, "centre's_neighbours": [{"atoms": "Si2–N7", "group": "NH(Si), which leaves", "length_ang": 1.715, "bond_order": 0.77, "charge": -1.18, "hydrogen_bonds_accepted": 0}, {"atoms": "Si2–N1", "group": "NH₂", "length_ang": 1.738, "bond_order": 0.76, "charge": -1.0, "hydrogen_bonds_accepted": 1, "angle_from_the_leaving_atom": 109}, {"atoms": "Si2–N3", "group": "NH(Si)", "length_ang": 1.719, "bond_order": 0.76, "charge": -1.19, "hydrogen_bonds_accepted": 0, "angle_from_the_leaving_atom": 110}, {"atoms": "Si2–N5", "group": "NH(Si)", "length_ang": 1.723, "bond_order": 0.76, "charge": -1.19, "hydrogen_bonds_accepted": 0, "angle_from_the_leaving_atom": 107}], "imaginary_modes_counted_as_real_per_cm": ["11i"]}, {"point": "saddle 1", "what": "Between the two ends of its descents, Si2–O10 forms.", "unstable_mode_per_cm": "138i", "that_mode_mostly_changes": ["Si2–O10"], "free_energy_at_25_C_kJ_per_mol": {"ωB97M-V": 85.8, "PBE0-D3(BJ)": 80.5, "r²SCAN-D4": 74.7, "LC-ωPBE-D3(BJ)": 83.1, "ωB97M-V in C-PCM": 90.8}, "energy_without_thermal_terms_by_ωB97M-V_kJ_per_mol": 28.2, "centre": "Si2", "centre's_charge": 1.73, "centre's_neighbours": [{"atoms": "Si2–N7", "group": "NH(Si), which leaves", "length_ang": 1.708, "bond_order": 0.82, "charge": -1.17, "hydrogen_bonds_accepted": 0}, {"atoms": "Si2–N1", "group": "NH₃", "length_ang": 1.85, "bond_order": 0.55, "charge": -0.78, "hydrogen_bonds_accepted": 0, "angle_from_the_leaving_atom": 113}, {"atoms": "Si2–N3", "group": "NH(Si)", "length_ang": 1.709, "bond_order": 0.81, "charge": -1.17, "hydrogen_bonds_accepted": 0, "angle_from_the_leaving_atom": 123}, {"atoms": "Si2–N5", "group": "NH(Si)", "length_ang": 1.751, "bond_order": 0.72, "charge": -1.18, "hydrogen_bonds_accepted": 0, "angle_from_the_leaving_atom": 103}, {"atoms": "Si2–O10", "group": "OH", "length_ang": 2.495, "bond_order": 0.17, "charge": -0.91, "hydrogen_bonds_accepted": 2, "angle_from_the_leaving_atom": 79}]}, {"point": "intermediate 1", "what": "an adduct", "molecules": "Si₄H₁₆N₄O + 3 H₂O", "free_energy_at_25_C_kJ_per_mol": {"ωB97M-V": 0.5, "PBE0-D3(BJ)": 3.9, "r²SCAN-D4": -4.1, "LC-ωPBE-D3(BJ)": 2.0, "ωB97M-V in C-PCM": 7.2}, "energy_without_thermal_terms_by_ωB97M-V_kJ_per_mol": -63.4, "centre": "Si2", "centre's_charge": 1.71, "centre's_neighbours": [{"atoms": "Si2–N7", "group": "NH(Si), which leaves", "length_ang": 1.768, "bond_order": 0.7, "charge": -1.16, "hydrogen_bonds_accepted": 1}, {"atoms": "Si2–N1", "group": "NH₃", "length_ang": 2.065, "bond_order": 0.39, "charge": -0.77, "hydrogen_bonds_accepted": 0, "angle_from_the_leaving_atom": 87}, {"atoms": "Si2–N3", "group": "NH(Si)", "length_ang": 1.744, "bond_order": 0.74, "charge": -1.17, "hydrogen_bonds_accepted": 0, "angle_from_the_leaving_atom": 120}, {"atoms": "Si2–N5", "group": "NH(Si)", "length_ang": 1.748, "bond_order": 0.74, "charge": -1.17, "hydrogen_bonds_accepted": 0, "angle_from_the_leaving_atom": 118}, {"atoms": "Si2–O11", "group": "OH", "length_ang": 1.751, "bond_order": 0.56, "charge": -0.9, "hydrogen_bonds_accepted": 0, "angle_from_the_leaving_atom": 94}]}, {"point": "saddle 2", "what": "Between the two ends of its descents, H32 moves from O11 to O12 and H33 moves from O12 to N7.", "unstable_mode_per_cm": "955i", "that_mode_mostly_changes": ["O12–H33", "N7–H33"], "free_energy_at_25_C_kJ_per_mol": {"ωB97M-V": 54.0, "PBE0-D3(BJ)": 44.8, "r²SCAN-D4": 38.3, "LC-ωPBE-D3(BJ)": 44.0, "ωB97M-V in C-PCM": 63.9}, "energy_without_thermal_terms_by_ωB97M-V_kJ_per_mol": 6.1, "centre": "Si2", "centre's_charge": 1.72, "centre's_neighbours": [{"atoms": "Si2–N7", "group": "NH₂(Si), which leaves", "length_ang": 1.926, "bond_order": 0.5, "charge": -1.03, "hydrogen_bonds_accepted": 0}, {"atoms": "Si2–N1", "group": "NH₃", "length_ang": 2.044, "bond_order": 0.39, "charge": -0.76, "hydrogen_bonds_accepted": 0, "angle_from_the_leaving_atom": 175}, {"atoms": "Si2–N3", "group": "NH(Si)", "length_ang": 1.749, "bond_order": 0.72, "charge": -1.18, "hydrogen_bonds_accepted": 0, "angle_from_the_leaving_atom": 94}, {"atoms": "Si2–N5", "group": "NH(Si)", "length_ang": 1.734, "bond_order": 0.78, "charge": -1.17, "hydrogen_bonds_accepted": 0, "angle_from_the_leaving_atom": 94}, {"atoms": "Si2–O11", "group": "OH", "length_ang": 1.676, "bond_order": 0.71, "charge": -0.9, "hydrogen_bonds_accepted": 1, "angle_from_the_leaving_atom": 91}], "other_changing_bonds": [{"atoms": "N7–H33", "length_ang": 1.232, "bond_order": 0.49}, {"atoms": "O12–H33", "length_ang": 1.291, "bond_order": 0.36}], "other_imaginary_modes_counted_as_real_per_cm": ["46i"]}, {"point": "intermediate 2", "what": "an adduct", "molecules": "Si₄H₁₆N₄O + 3 H₂O", "free_energy_at_25_C_kJ_per_mol": {"ωB97M-V": 25.7, "PBE0-D3(BJ)": 24.2, "r²SCAN-D4": 17.2, "LC-ωPBE-D3(BJ)": 19.4, "ωB97M-V in C-PCM": 41.6}, "energy_without_thermal_terms_by_ωB97M-V_kJ_per_mol": -31.0, "centre": "Si2", "centre's_charge": 1.72, "centre's_neighbours": [{"atoms": "Si2–N7", "group": "NH₂(Si), which leaves", "length_ang": 2.09, "bond_order": 0.36, "charge": -0.93, "hydrogen_bonds_accepted": 0}, {"atoms": "Si2–N1", "group": "NH₃", "length_ang": 2.036, "bond_order": 0.4, "charge": -0.76, "hydrogen_bonds_accepted": 0, "angle_from_the_leaving_atom": 179}, {"atoms": "Si2–N3", "group": "NH(Si)", "length_ang": 1.737, "bond_order": 0.77, "charge": -1.17, "hydrogen_bonds_accepted": 0, "angle_from_the_leaving_atom": 89}, {"atoms": "Si2–N5", "group": "NH(Si)", "length_ang": 1.751, "bond_order": 0.69, "charge": -1.19, "hydrogen_bonds_accepted": 0, "angle_from_the_leaving_atom": 89}, {"atoms": "Si2–O11", "group": "O", "length_ang": 1.604, "bond_order": 0.9, "charge": -1.02, "hydrogen_bonds_accepted": 3, "angle_from_the_leaving_atom": 91}]}, {"point": "saddle 3", "what": "Between the two ends of its descents, Si2–N7 breaks.", "unstable_mode_per_cm": "137i", "that_mode_mostly_changes": ["Si2–N7"], "free_energy_at_25_C_kJ_per_mol": {"ωB97M-V": 25.1, "PBE0-D3(BJ)": 25.6, "r²SCAN-D4": 18.0, "LC-ωPBE-D3(BJ)": 21.6, "ωB97M-V in C-PCM": 40.6}, "energy_without_thermal_terms_by_ωB97M-V_kJ_per_mol": -26.6, "note": "By ωB97M-V, with the thermal terms, it lies under a neighbouring minimum, and so is no barrier from that side.", "centre": "Si2", "centre's_charge": 1.74, "centre's_neighbours": [{"atoms": "Si2–N7", "group": "NH₂(Si), which leaves", "length_ang": 2.395, "bond_order": 0.21, "charge": -0.96, "hydrogen_bonds_accepted": 0}, {"atoms": "Si2–N1", "group": "NH₃", "length_ang": 1.967, "bond_order": 0.44, "charge": -0.76, "hydrogen_bonds_accepted": 0, "angle_from_the_leaving_atom": 178}, {"atoms": "Si2–N3", "group": "NH(Si)", "length_ang": 1.725, "bond_order": 0.78, "charge": -1.17, "hydrogen_bonds_accepted": 0, "angle_from_the_leaving_atom": 84}, {"atoms": "Si2–N5", "group": "NH(Si)", "length_ang": 1.73, "bond_order": 0.72, "charge": -1.2, "hydrogen_bonds_accepted": 0, "angle_from_the_leaving_atom": 86}, {"atoms": "Si2–O11", "group": "O", "length_ang": 1.592, "bond_order": 0.94, "charge": -1.02, "hydrogen_bonds_accepted": 3, "angle_from_the_leaving_atom": 86}], "other_imaginary_modes_counted_as_real_per_cm": ["94i"]}, {"point": "the products' complex", "molecules": "Si₃H₁₃N₃O₂ + SiH₅N + 2 H₂O", "free_energy_at_25_C_kJ_per_mol": {"ωB97M-V": -29.9, "PBE0-D3(BJ)": -25.1, "r²SCAN-D4": -34.8, "LC-ωPBE-D3(BJ)": -27.3, "ωB97M-V in C-PCM": -26.9}, "energy_without_thermal_terms_by_ωB97M-V_kJ_per_mol": -93.9, "centre": "Si2", "centre's_charge": 1.75, "centre's_neighbours": [{"atoms": "Si2–N7", "group": "NH₂(Si), which leaves", "length_ang": 3.87, "bond_order": 0, "charge": -1.0, "hydrogen_bonds_accepted": 1}, {"atoms": "Si2–N1", "group": "NH₃", "length_ang": 2.03, "bond_order": 0.4, "charge": -0.77, "hydrogen_bonds_accepted": 0}, {"atoms": "Si2–N3", "group": "NH(Si)", "length_ang": 1.743, "bond_order": 0.73, "charge": -1.18, "hydrogen_bonds_accepted": 0}, {"atoms": "Si2–N5", "group": "NH(Si)", "length_ang": 1.751, "bond_order": 0.71, "charge": -1.18, "hydrogen_bonds_accepted": 1}, {"atoms": "Si2–O10", "group": "OH", "length_ang": 1.749, "bond_order": 0.57, "charge": -0.92, "hydrogen_bonds_accepted": 0}, {"atoms": "Si2–O11", "group": "OH", "length_ang": 1.689, "bond_order": 0.7, "charge": -0.94, "hydrogen_bonds_accepted": 0}]}], "barrier": {"at_25_C_kJ_per_mol": {"ωB97M-V": 85.8, "PBE0-D3(BJ)": 80.5, "r²SCAN-D4": 74.7, "LC-ωPBE-D3(BJ)": 83.1, "ωB97M-V in C-PCM": 90.8}, "range_over_the_methods_kJ_per_mol": 16.1, "that_range_as_percent_of_ωB97M-V's_barrier": 19, "by_ωB97M-V_it_runs": "from the separate reactants to saddle 1", "its_parts_by_ωB97M-V_kJ_per_mol": {"energy_in_a_vacuum": 34.6, "the_continuum": -6.4, "zero_point_energy": 9.5, "thermal_enthalpy": -2.9, "minus_T_times_entropy": 51.1}, "the_same_rise_by_the_structures'_B3LYP-D4_kJ_per_mol": 85.7}, "rates": [{"celsius": 25, "barrier_by_ωB97M-V_kJ_per_mol": 85.8, "log10_of_the_rate_per_second_in_pure_water": {"ωB97M-V": -2.2, "PBE0-D3(BJ)": -1.3, "r²SCAN-D4": -0.3, "LC-ωPBE-D3(BJ)": -1.8, "ωB97M-V in C-PCM": -3.1}}, {"celsius": 80, "barrier_by_ωB97M-V_kJ_per_mol": 95.7, "log10_of_the_rate_per_second_in_pure_water": {"ωB97M-V": -1.3, "PBE0-D3(BJ)": -0.5, "r²SCAN-D4": 0.4, "LC-ωPBE-D3(BJ)": -0.9, "ωB97M-V in C-PCM": -2.0}}, {"celsius": 160, "barrier_by_ωB97M-V_kJ_per_mol": 110.3, "log10_of_the_rate_per_second_in_pure_water": {"ωB97M-V": -0.3, "PBE0-D3(BJ)": 0.3, "r²SCAN-D4": 1.0, "LC-ωPBE-D3(BJ)": 0.0, "ωB97M-V in C-PCM": -1.0}}], "net_reaction": {"about": "That bond's reaction with the neutral reagent, between separate molecules in the continuum with no explicit water, each at 1 mol/L but for water, which is pure. Against eight measured equilibria, ωB97M-V's net reactions are 28 kJ/mol (109%) too favourable for the four in which HF replaces a borate's OH, and 6 (47%) off on average for the rest.", "smiles": "N[Si](N[SiH3])(N[SiH3])N[SiH3] + O >> N[SiH3] + N[Si](O)(N[SiH3])N[SiH3]", "free_energy_at_25_C_kJ_per_mol": {"ωB97M-V": -39.2, "PBE0-D3(BJ)": -34.1, "r²SCAN-D4": -42.6, "LC-ωPBE-D3(BJ)": -31.7, "CCSD(T)": -39.2, "ωB97M-V in C-PCM": -44.3}, "energy_without_thermal_terms_by_ωB97M-V_kJ_per_mol": -21.9}, "other_saddles_or_held_points": {"about": "These are the structures' own B3LYP-D4 energies, with no thermal terms, above the reactants' complex. None is on the paths above.", "list": [{"between": ["the products' complex", "an adduct"], "is_a_saddle": true, "energy_kJ_per_mol": 36.3, "changing_bonds_ang": ["Si–N 2.11", "O–H 1.20", "O–H 1.22"]}, {"between": ["an adduct", "a side reaction's product"], "is_a_saddle": true, "energy_kJ_per_mol": 47.7, "changing_bonds_ang": ["N–Si 2.08", "N–H 1.21", "O–H 1.32"]}, {"between": ["the products' complex", "intermediate 1"], "is_a_saddle": true, "energy_kJ_per_mol": 52.7, "changing_bonds_ang": ["Si–N 1.95", "N–H 1.21", "O–H 1.65", "O–H 1.33"]}]}, "starts_in_the_search": 9534, "series": ["Si(NH₂)–NHSiH₃, with NH₂ or NHSiH₃ on the centre, in which what changes is the number of NHSiH₃ groups on the centre", "Si(NHSiH₃)₂(NH₂)–NHSiH₃ with each etchant"], "structures_ang": {"the separate cluster": ["N -1.683 1.967 0.838", "Si -0.598 0.756 0.290", "N 0.693 1.296 -0.725", "Si 1.184 0.576 -2.216", "N 0.126 0.011 1.661", "Si 1.791 -0.418 1.836", "N -1.451 -0.433 -0.621", "Si -1.485 -2.130 -0.303", "H -1.323 2.717 1.427", "H -2.371 2.342 0.186", "H 1.184 2.150 -0.459", "H 2.419 1.266 -2.667", "H 1.474 -0.873 -2.068", "H 0.166 0.707 -3.294", "H -0.473 -0.176 2.466", "H 2.691 0.764 1.925", "H 2.274 -1.250 0.705", "H 1.926 -1.196 3.094", "H -2.026 -0.116 -1.403", "H -2.265 -2.776 -1.390", "H -2.129 -2.464 0.996", "H -0.123 -2.722 -0.276"], "the reactants' complex": ["N 1.841 1.279 0.539", "Si 0.959 -0.183 0.864", "N -0.084 0.091 2.203", "Si -1.768 -0.288 2.291", "N 1.944 -1.547 1.236", "Si 1.757 -2.608 2.588", "N 0.032 -0.590 -0.520", "Si -0.124 -2.165 -1.214", "O 0.650 1.824 -3.482", "O 0.242 2.979 -0.935", "O -2.307 2.014 -1.152", "O -1.919 0.637 -3.490", "H 2.189 1.773 1.363", "H 2.622 1.182 -0.115", "H 0.313 0.530 3.035", "H -2.207 -0.086 3.693", "H -2.604 0.581 1.418", "H -2.040 -1.690 1.887", "H 2.747 -1.732 0.634", "H 2.722 -3.724 2.423", "H 2.032 -1.945 3.891", "H 0.383 -3.167 2.665", "H -0.468 0.161 -0.998", "H -1.159 -2.085 -2.277", "H 1.136 -2.655 -1.832", "H -0.548 -3.176 -0.214", "H 0.570 2.296 -2.626", "H -0.208 1.353 -3.565", "H -1.406 2.389 -0.993", "H 0.406 3.902 -0.689", "H 0.827 2.419 -0.341", "H -2.509 1.498 -0.355", "H -2.126 1.051 -2.615", "H -1.894 -0.316 -3.318"], "saddle 1": ["N -0.731 -0.793 -1.130", "Si -0.050 -0.156 0.468", "N -1.296 0.177 1.589", "Si -2.089 -0.951 2.634", "N 0.643 -1.657 1.044", "Si 1.480 -2.046 2.507", "N 1.309 0.858 0.264", "Si 2.963 0.383 0.090", "O 0.348 2.521 -2.630", "O -1.080 1.842 -0.615", "O -3.253 0.736 -1.375", "O 0.887 -0.017 -3.337", "H -0.111 -0.561 -1.942", "H -0.849 -1.812 -1.131", "H -1.785 1.060 1.457", "H -2.507 -2.191 1.928", "H -1.241 -1.364 3.781", "H -3.298 -0.274 3.167", "H 0.559 -2.458 0.415", "H 2.852 -2.554 2.239", "H 1.568 -0.821 3.335", "H 0.780 -3.105 3.280", "H 1.093 1.806 -0.036", "H 3.712 1.581 -0.366", "H 3.562 -0.086 1.365", "H 3.149 -0.703 -0.908", "H -0.253 2.293 -1.822", "H -0.223 2.983 -3.261", "H -2.457 1.304 -1.066", "H -1.153 2.580 0.007", "H -1.662 -0.386 -1.337", "H -3.456 1.040 -2.271", "H 0.761 0.954 -3.149", "H 1.830 -0.186 -3.193"], "intermediate 1": ["N -1.737 -0.800 0.570", "Si -0.085 -0.459 -0.621", "N -0.300 -2.068 -1.259", "Si 0.636 -2.829 -2.489", "N -0.960 0.904 -1.279", "Si -0.546 1.795 -2.691", "N 0.835 -0.217 0.870", "Si 2.526 -0.570 1.009", "O 0.517 2.583 1.342", "O -0.612 -0.411 3.722", "O 1.305 -0.234 -1.661", "O -1.857 1.673 2.376", "H -1.608 -1.596 1.201", "H -1.964 0.010 1.162", "H -1.070 -2.636 -0.914", "H 2.064 -3.041 -2.135", "H 0.036 -4.177 -2.704", "H 0.607 -2.129 -3.802", "H -1.847 1.176 -0.859", "H 0.755 2.511 -2.576", "H -0.474 0.972 -3.928", "H -1.603 2.823 -2.895", "H 0.346 -0.375 1.756", "H 2.863 -0.542 2.457", "H 2.920 -1.903 0.481", "H 3.366 0.448 0.327", "H 1.799 0.592 -1.579", "H 0.414 3.045 0.496", "H -1.075 0.372 3.346", "H -1.070 2.153 2.017", "H 0.066 -0.041 4.306", "H -2.570 -1.002 0.011", "H -2.381 2.335 2.852", "H 0.705 1.640 1.093"], "saddle 2": ["N 1.576 -2.278 -0.738", "Si 0.272 -0.837 -0.105", "N -0.542 -0.956 -1.649", "Si -2.133 -1.589 -1.877", "N -0.205 -1.887 1.189", "Si -1.043 -1.618 2.678", "N -0.820 0.627 0.506", "Si -1.293 1.823 -0.716", "O 2.637 1.022 -2.417", "O 1.198 4.449 1.209", "O 1.649 0.116 -0.012", "O 0.887 1.888 1.830", "H 1.118 -3.157 -0.997", "H 2.281 -2.500 -0.029", "H 0.068 -1.116 -2.453", "H -2.720 -1.071 -3.139", "H -2.977 -1.182 -0.729", "H -2.167 -3.077 -1.954", "H 0.163 -2.836 1.138", "H -1.180 -2.928 3.359", "H -2.397 -1.045 2.450", "H -0.332 -0.677 3.584", "H -1.665 0.343 1.013", "H -1.728 3.047 0.004", "H -0.122 2.148 -1.555", "H -2.426 1.361 -1.546", "H 2.297 0.718 -1.543", "H 1.895 1.511 -2.802", "H 2.032 4.488 0.719", "H 1.098 3.486 1.469", "H 2.094 -1.966 -1.566", "H 1.572 0.852 0.657", "H -0.090 1.248 1.280", "H 1.005 1.592 2.744"], "intermediate 2": ["N 2.186 -0.298 0.224", "Si 0.190 -0.146 -0.148", "N 0.265 -1.427 -1.318", "Si 1.551 -2.362 -1.998", "N 0.417 1.468 -0.787", "Si 0.466 1.901 -2.455", "N -1.852 0.036 -0.551", "Si -2.524 1.610 -0.014", "O -2.468 -0.732 2.504", "O 0.605 1.650 3.004", "O -0.119 -0.343 1.414", "O 1.149 -2.280 2.696", "H 2.818 -0.134 -0.566", "H 2.456 -1.184 0.663", "H -0.638 -1.728 -1.680", "H 2.217 -3.245 -1.002", "H 2.616 -1.495 -2.570", "H 0.977 -3.204 -3.073", "H 0.928 2.105 -0.173", "H 0.410 3.380 -2.577", "H 1.687 1.436 -3.173", "H -0.702 1.304 -3.150", "H -2.041 -0.084 -1.552", "H -3.953 1.403 0.324", "H -2.431 2.547 -1.152", "H -1.803 2.114 1.166", "H -1.560 -0.573 2.098", "H -2.581 -0.019 3.149", "H 0.328 0.900 2.399", "H 0.652 -1.559 2.205", "H 0.007 2.376 2.772", "H 2.411 0.423 0.915", "H 0.669 -3.094 2.491", "H -2.332 -0.741 -0.085"], "saddle 3": ["N 2.286 -0.338 0.216", "Si 0.358 -0.149 -0.124", "N 0.313 -1.372 -1.340", "Si 1.522 -2.374 -2.070", "N 0.481 1.449 -0.773", "Si 0.515 1.881 -2.442", "N -1.989 0.023 -0.566", "Si -2.598 1.591 -0.037", "O -2.412 -0.765 2.484", "O 0.491 1.707 3.014", "O -0.049 -0.346 1.403", "O 1.214 -2.230 2.789", "H 2.902 -0.180 -0.588", "H 2.548 -1.236 0.640", "H -0.619 -1.594 -1.682", "H 2.110 -3.354 -1.117", "H 2.651 -1.561 -2.593", "H 0.883 -3.111 -3.185", "H 0.737 2.186 -0.115", "H 0.511 3.362 -2.541", "H 1.717 1.371 -3.159", "H -0.671 1.340 -3.154", "H -2.179 -0.131 -1.560", "H -4.040 1.507 0.313", "H -2.443 2.536 -1.166", "H -1.859 2.078 1.145", "H -1.514 -0.591 2.071", "H -2.524 -0.060 3.138", "H 0.285 0.939 2.408", "H 0.719 -1.535 2.266", "H -0.167 2.377 2.778", "H 2.547 0.373 0.908", "H 0.684 -3.034 2.695", "H -2.411 -0.757 -0.056"], "the products' complex": ["N 1.982 1.069 -1.036", "Si 0.758 -0.521 -0.730", "N -0.569 0.471 -1.269", "Si -2.151 -0.132 -1.583", "N 1.248 -0.514 0.951", "Si 0.784 -1.738 2.075", "N -0.551 1.864 2.022", "Si -2.267 2.033 1.811", "O 1.021 3.531 0.414", "O -0.316 -1.876 -0.465", "O 1.758 -1.281 -1.859", "O 0.797 -3.949 -2.106", "H 2.008 1.310 -2.030", "H 1.699 1.923 -0.529", "H -0.430 1.460 -1.463", "H -2.908 -0.577 -0.385", "H -2.924 1.001 -2.172", "H -2.199 -1.234 -2.580", "H 1.989 0.110 1.267", "H 1.517 -1.436 3.340", "H 1.159 -3.125 1.693", "H -0.662 -1.728 2.412", "H -0.110 1.030 1.614", "H -2.560 2.360 0.396", "H -3.055 0.823 2.172", "H -2.707 3.154 2.678", "H 1.526 -2.211 -2.044", "H 0.409 3.013 1.007", "H 0.362 -4.256 -2.916", "H 1.317 -4.706 -1.793", "H -0.088 -2.703 -0.921", "H 2.948 0.861 -0.769", "H 0.434 4.014 -0.187", "H -0.219 1.960 2.984"]}, "run_times": ["search by a learned potential (OrbMol-v2) plus a model of solvation (34 atoms): 836 s on 32 vCPUs (AMD EPYC).", "convergence of saddles, with the descents to their ends, by B3LYP-D4 in C-PCM water, in PySCF, 7 runs (34 atoms): 705 to 1,678 s each on 16 vCPUs (AMD EPYC, Intel Xeon).", "relaxation of the lowest candidates by B3LYP-D4 in C-PCM water, in PySCF, 5 runs (34 atoms): 64 to 844 s each on 16 vCPUs (AMD EPYC).", "vibrations by B3LYP-D4 in C-PCM water, in PySCF, 7 runs (34 atoms): 901 to 1,221 s each on 32 vCPUs (AMD EPYC, Intel Xeon).", "search by a learned potential (OrbMol-v2) plus a model of solvation, 3 runs (12 to 22 atoms): 270 to 445 s each on 16 vCPUs (AMD EPYC).", "relaxation of the lowest candidates by B3LYP-D4 in C-PCM water, in PySCF, 2 runs (18 to 22 atoms): 179 to 413 s each on 8 vCPUs (AMD EPYC).", "vibrations by B3LYP-D4 in C-PCM water, in PySCF, 2 runs (18 to 22 atoms): 224 to 444 s each on 16 vCPUs (AMD EPYC).", "relaxation of the lowest candidates by B3LYP-D4 in C-PCM water, in PySCF, 3 runs (3 to 12 atoms): 17 to 133 s each on 4 vCPUs (AMD EPYC).", "vibrations by B3LYP-D4 in C-PCM water, in PySCF, 3 runs (3 to 12 atoms): 7 to 235 s each on 4 vCPUs (AMD EPYC, Intel Xeon).", "search by a learned potential (OrbMol-v2) plus a model of solvation, 2 runs (3 to 7 atoms): 10 to 22 s each on 4 vCPUs (AMD EPYC).", "def2-TZVPD single points in PySCF, in four functionals in SMD water, and in ωB97M-V also in C-PCM and a vacuum, 7 runs (34 atoms): 615 to 835 s each on 8 vCPUs (AMD EPYC, Intel Xeon).", "def2-TZVPD single points in PySCF, in four functionals in SMD water, and in ωB97M-V also in C-PCM and a vacuum, 5 runs (3 to 22 atoms): 18 to 417 s each on 4 vCPUs (AMD EPYC)."]}